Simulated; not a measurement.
{"formula": "C8H22I6N2", "space_group": "P-1", "property": "refractive index and optical absorption", "method": {"name": "r²SCAN+rVV10 by independent particles, moved to HSE06's gap, without excitons, local fields, phonons or spin–orbit coupling", "program": "dft", "known_error": "In our tests on three crystals of molecules or rare-gas atoms the refractive index was 6 to 9% too high, partly because their relaxed cells are denser than the measured ones."}, "notes": ["Local fields, which are strong in a molecule or a molecular ion, would lower the index most along its bonds, and can halve the birefringence. If p, d or f levels of I form a band edge, spin–orbit coupling mixes them, which can brighten a weak or forbidden transition, though not one that parity forbids, and can shrink the spread between polarisations.", "The onsets rest on HSE06's gap, which is too narrow in such crystals, and leave out excitons, which lower a real edge and so take back much of that error, or reverse it. In our two tests, that gap lay 0.3 and 0.4 eV above the measured edge of absorption.", "Coordinates of k are in the reciprocal axes of the conventional cell.", "The remaining notes are on the crystal's structure and ground state.", "With spin–orbit coupling a gap in r²SCAN+rVV10 is usually too narrow, so it needn't be nearer the real one than the gap without."], "caution": "Some of these results are doubtful; see the notes after them.", "structure": {"cell": {"a": 6.18, "b": 7.014, "c": 12.406, "alpha": 76.51, "beta": 77.55, "gamma": 83.29}, "sites": [["C", "2i", 0.0006, 0.0571, 0.4398], ["C", "2i", 0.1993, 0.8483, 0.7231], ["C", "2i", 0.2106, 0.9581, 0.6011], ["C", "2i", 0.4063, 0.8606, 0.7668], ["H", "2i", 0.0234, 0.2123, 0.434], ["H", "2i", 0.0552, 0.9079, 0.777], ["H", "2i", 0.1437, 0.0017, 0.3833], ["H", "2i", 0.174, 0.6935, 0.7302], ["H", "2i", 0.2369, 0.1132, 0.5932], ["H", "2i", 0.2443, 0.8088, 0.9362], ["H", "2i", 0.3496, 0.6046, 0.894], ["H", "2i", 0.3538, 0.8976, 0.5471], ["H", "2i", 0.4349, 1.0115, 0.7662], ["H", "2i", 0.4465, 0.2061, 0.2806], ["H", "2i", 0.5162, 0.7516, 0.9215], ["N", "2i", 0.3794, 0.7493, 0.8871], ["I", "2i", 0.121, 0.6512, 0.2194], ["I", "2i", 0.198, 0.2434, 0.9536], ["I", "2i", 0.4018, 0.5751, 0.379]], "relaxed_in": "r²SCAN+rVV10", "starting_structure": "a measured one from the Crystallography Open Database"}, "values": {"refractive_index_at_long_wavelengths": 2.21, "electronic_permittivity": 4.91, "refractive_index_at_589_nm": 2.79, "refractive_index_at_589_nm_by_polarisation": {"at 44° from b": 1.76, "at 46° from b": 1.79, "at 37° from c": 4.12}, "birefringence_at_long_wavelengths": 1.219, "birefringence_at_589_nm": 2.355, "abbe_number": null, "onset_of_direct_absorption_at_1_per_μm_eV": 2.29, "onset_above_band_gap_eV": 0.05, "onset_of_direct_absorption_at_10_per_μm_eV": 2.34, "direct_absorption_at_589_nm_per_μm": 0, "efficiency_of_an_ideal_solar_cell_0.5_μm_thick_by_direct_absorption_percent": 16.2}, "ground_state": {"method": "r²SCAN+rVV10", "program": "dft", "energy_above_hull_meV_per_atom": 42, "magnetic_order": "none"}, "notes_on_the_results": {"notes": ["Every transition is moved up by 0.61 eV, which makes the least direct gap 2.29 eV, as in HSE06. The band gap in HSE06 is 2.24 eV, and without phonons nothing is absorbed between the two.", "The transition across r²SCAN+rVV10's least direct gap, at the zone-boundary point k = (0.5, 0, 0.5), is forbidden or nearly so: its Kane energy 2|p|²/m is under 0.01 eV. The first transition at that point whose mean Kane energy is 1 eV or more lies 0.41 eV higher. But absorption is strong just above that gap, so the transition across the least direct gap doesn't describe the edge.", "Some polarisation reaches 1 per μm at 2.29 eV, and each has done so by 3.93 eV. But they don't all reach it at once until 5.96 eV.", "Up to 9 eV, the mean ε₂, smoothed by 0.1 eV, has peaks of 12 at 3.1 eV, 1.2 at 4.8 eV, 0.33 at 5.8 eV and 4.2 at 7.7 eV.", "The mean index rises by 0.5860 from 656 to 486 nm, for an Abbe number of 3.1, which doesn't count, since the crystal absorbs at or near those wavelengths.", "Sunlight (AM1.5G) offers 9.9 mA/cm² above the band gap of 2.24 eV, of which a film 500 nm thick on a mirror, with no reflection at its front, absorbs 9.1. With only the radiative loss of a perfect absorber with that gap, a film's efficiency would be 16.2%.", "Spin–orbit coupling, which is left out, narrows the least direct gap by 0.26 eV, and may move the onsets by as much. The absorption at 589 nm could then be much stronger.", "The remaining notes are on the crystal's structure and ground state.", "In our tests on crystals of molecules, so narrow a gap in r²SCAN+rVV10 was typically 25 to 40% narrower than HSE06's, which may itself be too narrow."]}, "run_times": {"this_property": ["HSE06 single point with band energies (38 atoms, 24 k-points, bands at 5 k-points): 31 s on 32 vCPUs (Intel Xeon).", "r²SCAN+rVV10 single point with independent-particle optics (38 atoms, 40 k-points, 20-point k-mesh for the optics, 194 bands, k·p interpolation between the k-points): 77 s on 16 vCPUs (Intel Xeon).", "r²SCAN+rVV10 single point with independent-particle optics (38 atoms, 40 k-points, 1 k-point for the optics, 54 empty bands): 48 s on 16 vCPUs (Intel Xeon).", "Together these used 50 vCPU-minutes."]}}